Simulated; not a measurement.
{"formula": "ZnPdPt2O6", "space_group": "Cmmm", "property": "Seebeck coefficient against doping and temperature", "of": {"carriers": "electrons"}, "method": {"name": "Boltzmann equation at a constant relaxation time, on r²SCAN's bands with spin–orbit coupling", "program": "The DFT code and BoltzTraP2 26.3.1", "known_error": "In our only tests with gaps over 1 eV in r²SCAN, on three oxides and TiCoSb, whose gaps reach 2.2 eV, it fell short of all 14 measured coefficients, typically by a third."}, "notes": ["BoltzTraP2 interpolated the bands from 474 k-points that symmetry leaves distinct, and misses further points near the edges by about 1 meV.", "Each mass is that of one parabolic band with as many electrons and the same conductivity or Seebeck coefficient. Those are of the electrons alone, and count the undoped crystal's own among them.", "The values without an axis are for grains of all orientations side by side.", "While one sign of carrier conducts, the coefficient depends on how the relaxation time changes with energy, and not on its length. The second set of values has scattering in proportion to the density of states, which in doped crystals missed measurements by more, nearly always falling short, and sometimes had the wrong sign.", "Doping only moves the Fermi level in the static crystal's bands, which is crude at 10²¹ per cm³. Phonon drag and polarons are left out, and whether the crystal can be so doped or so heated isn't calculated.", "The remaining notes are on the crystal's structure and ground state.", "The gap of an oxide of Zn, Cd, In or tetravalent Sn in r²SCAN is often half the real one."], "caution": "Some of these results are doubtful; see the notes after them.", "values": {"net_doping_per_cm3": [1e+18, 1e+19, 1e+20, 1e+21], "seebeck_coefficient_microvolt_per_K": {"300 K": [-687, -489, -294, -127], "600 K": [-772, -580, -382, -192], "900 K": [42, -554, -425, -230]}, "seebeck_coefficient_with_scattering_by_density_of_states_microvolt_per_K": {"300 K": [-638, -440, -247, -92], "600 K": [-738, -549, -353, -178], "900 K": [302, -472, -403, -214]}, "seebeck_coefficient_by_axis_microvolt_per_K": {"a": {"300 K": [-668, -470, -274, -100], "600 K": [-753, -555, -358, -172], "900 K": [-643, -598, -407, -215]}, "b": {"300 K": [-712, -514, -321, -153], "600 K": [-793, -595, -397, -198], "900 K": [-661, -617, -425, -224]}, "c": {"300 K": [-683, -485, -289, -121], "600 K": [-767, -580, -383, -196], "900 K": [284, -499, -432, -240]}}, "conductivity_over_relaxation_time_1e18_per_ohm_m_s": {"300 K": [0.0089, 0.089, 0.89, 8.6], "600 K": [0.0088, 0.088, 0.88, 8.8], "900 K": [0.039, 0.095, 0.89, 8.9]}, "conductivity_over_relaxation_time_by_axis_1e18_per_ohm_m_s": {"a": {"300 K": [0.0067, 0.067, 0.66, 5.4], "600 K": [0.0054, 0.054, 0.54, 4.9], "900 K": [0.011, 0.051, 0.49, 4.7]}, "b": {"300 K": [0.007, 0.07, 0.71, 8.3], "600 K": [0.0084, 0.084, 0.84, 9.0], "900 K": [0.019, 0.09, 0.88, 8.9]}, "c": {"300 K": [0.013, 0.13, 1.3, 12], "600 K": [0.013, 0.13, 1.3, 12], "900 K": [0.088, 0.14, 1.3, 13]}}, "undoped_seebeck_coefficient_microvolt_per_K": {"600 K": 380, "900 K": 245}, "undoped_seebeck_coefficient_with_scattering_by_density_of_states_microvolt_per_K": {"600 K": 584, "900 K": 454}, "undoped_seebeck_coefficient_by_axis_microvolt_per_K": {"a": {"600 K": -731, "900 K": -593}, "b": {"600 K": -747, "900 K": -610}, "c": {"600 K": 645, "900 K": 437}}, "undoped_conductivity_over_relaxation_time_1e18_per_ohm_m_s": {"600 K": 0.00097, "900 K": 0.042}, "undoped_conductivity_over_relaxation_time_by_axis_1e18_per_ohm_m_s": {"a": {"600 K": 0.00022, "900 K": 0.0085}, "b": {"600 K": 0.00034, "900 K": 0.015}, "c": {"600 K": 0.0024, "900 K": 0.1}}, "undoped_carriers_of_each_sign_per_cm3": {"600 K": 3.4e+16, "900 K": 1.5e+18}, "fermi_level_above_the_conduction_band_bottom_eV": {"300 K": [-0.14, -0.08, -0.02, 0.07], "600 K": [-0.34, -0.22, -0.1, 0.04], "900 K": [-0.5, -0.37, -0.19, 0.01]}, "conductivity_mass_in_electron_masses": {"300 K": [3.1, 3.2, 3.2, 3.3], "600 K": [3.2, 3.2, 3.2, 3.2], "900 K": [3.2, 3.2, 3.2, 3.2]}, "seebeck_mass_in_electron_masses": {"300 K": [4.5, 4.5, 4.5, 4.8], "600 K": [4.5, 4.5, 4.5, 4.5], "900 K": [4.3, 4.3, 4.2, 4.1]}, "highest_power_factor_over_relaxation_time_1e10_W_per_m_K2_s": {"300 K": 14, "600 K": 32, "900 K": 47}, "doping_at_that_power_factor_per_cm3": {"300 K": 1e+21, "600 K": 1e+21, "900 K": 1e+21}, "seebeck_coefficient_at_that_power_factor_microvolt_per_K": {"300 K": -127, "600 K": -192, "900 K": -230}, "gap_of_these_bands_eV": 1.01}, "structure": {"cell": {"a": 7.097, "b": 9.95, "c": 3.156}, "sites": [["Zn", "2a", 0, 0, 0], ["Pd", "2b", 0.5, 0, 0], ["Pt", "4f", 0.25, 0.25, 0.5], ["O", "4j", 0, 0.1494, 0.5], ["O", "8p", 0.2108, 0.3719, 0]], "relaxed_in": "r²SCAN", "starting_structure": "a calculated one, made by putting other elements into a structure from the Materials Project or the Crystallography Open Database and relaxing it with the learned potential PET-OMat"}, "ground_state": {"method": "r²SCAN", "program": "dft", "energy_above_hull_meV_per_atom": 0, "magnetic_order": "none"}, "notes_on_the_results": {"notes": ["The undoped crystal's own electrons and holes change the coefficient by 10 μV/K or more up to 10¹⁹ per cm³ at 900 K, and the second set's often at heavier doping and lower temperature too. Those values, of which some even have their sign reversed, hang on the gap, and on giving electrons and holes the same relaxation time. r²SCAN usually makes a gap too narrow. HSE06 gives these bands a gap of 2.18 eV.", "The bands have a gap of 1.01 eV, against a gap of 1.00 eV without spin–orbit coupling.", "Within 0.3 eV of their bottom, the conduction bands have minima at a point near k = (0, 0.67, 0.5) (2 valleys), at the zone-boundary point k = (0, 0, 0.5) (one valley, 0.14 eV higher), at a point near k = (0, 1, 0.36) (2 valleys, 0.29 eV higher) and at a point near k = (0, 0.19, 0.5) (2 valleys, 0.30 eV higher). Here k is in the reciprocal axes of the conventional cell. Valleys with a barrier of under 15 meV between them count as one.", "The undoped values hang on the gap, and the coefficient above all on the assumption that electrons and holes have the same relaxation time. At 600 K they hold only for a perfect crystal, since a real one's defects can outnumber so few carriers. At 300 K the gap is too wide for the sums to give them.", "The highest power factor is sought among the dopings of 10¹⁷ to 10²¹ per cm³ that give the coefficient the carriers' own sign, and leave the Fermi level within 0.5 eV of the gap. At 300, 600 and 900 K it is still rising at one of those limits."]}, "run_times": {"this_property": ["r²SCAN+SOC single point with band energies, 3 runs (10 atoms, 105 k-points): from 10 s (bands at 73 k-points) to 28 s (bands at 250 k-points) on 16 vCPUs (AMD EPYC), summing to 61 s.", "BoltzTraP2, band interpolation and Boltzmann transport (10 atoms, 7 bands, 474 irreducible k-points): 7 s on 4 vCPUs (AMD EPYC).", "BoltzTraP2, band interpolation and search for valleys (10 atoms, 7 bands, 474 irreducible k-points): 4 s on 4 vCPUs (AMD EPYC).", "Together these used 17 vCPU-minutes."]}}